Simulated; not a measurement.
{"formula": "SrIn2S4", "space_group": "Cmcm", "property": "band gap", "method": {"name": "HSE06, without phonons or spin–orbit coupling, but for the values that name the coupling", "program": "dft", "known_error": "In our tests on 150 semiconductors to which it gave 1 to 4 eV, HSE06 missed the measured gap by 0.3 eV on average, and was up to about 1 eV too narrow in ionic ones."}, "notes": ["HSE06's band edges were sought on its k-mesh, at points where the ground state's bands lie at or near their edges, and where its own levels pointed to a narrower gap. So a place that symmetry doesn't fix is usually taken from those bands, and is only rough.", "Coordinates of k are in the reciprocal axes of the conventional cell."], "values": {"band_gap_eV": 1.75, "gap_type": "indirect", "valence_top_at": "near k = (0.22, 0, 0)", "conduction_bottom_at": "zone-boundary point k = (0.5, 0.5, 0)", "least_direct_gap_eV": 1.86, "least_direct_gap_at": "zone-boundary point k = (0.5, 0.5, 0)", "band_gap_with_spin_orbit_eV": 1.75}, "structure": {"cell": {"a": 3.945, "b": 12.85, "c": 12.597}, "sites": [["Sr", "4c", 0, 0.1058, 0.25], ["In", "8f", 0, 0.3612, 0.0674], ["S", "4a", 0, 0, 0], ["S", "4c", 0, 0.4405, 0.25], ["S", "8f", 0, 0.2743, 0.6126]], "relaxed_in": "r²SCAN", "starting_structure": "a calculated one from the Alexandria database"}, "ground_state": {"method": "r²SCAN", "program": "dft", "energy_above_hull_meV_per_atom": 50, "band_gap_eV": 1.23, "magnetic_order": "none"}, "notes_on_the_results": {"notes": ["Spin–orbit coupling doesn't change the gap in r²SCAN on this structure, and so is taken not to change HSE06's.", "The remaining notes are on the crystal's structure and ground state.", "The crystal lies 50 meV per atom above another structure of this formula, a measured one (COD 8104369) in space group Fddd."]}, "run_times": {"this_property": ["HSE06 single point with band energies (14 atoms, 81 k-points, bands at 7 k-points): 33 s on 16 vCPUs (AMD EPYC).", "r²SCAN+SOC single point with band energies (14 atoms, 40 k-points, with a search for the band edges over many further k-points): 12 s on 16 vCPUs (AMD EPYC).", "Together these used 12 vCPU-minutes.", "Of these, the runs added for a study of the band edges with spin–orbit coupling (methods run: r²SCAN+SOC) used 3.2 vCPU-minutes.", "A calculation may also rest on runs that weren't added for it."]}}